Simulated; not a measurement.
{"formula": "CsDyVBr6", "space_group": "P312", "property": "effective masses", "method": {"name": "r²SCAN+U+rVV10 without spin–orbit coupling or phonons, as the bare bands' conductivity masses, averaged over each edge's carriers at 300 K", "program": "Our DFT code and BoltzTraP2 26.3.1"}, "notes": ["A carrier's mass is the harmonic mean over directions.", "The distance to the next band is the least at one k-point, among the states within 0.1 eV of the edge.", "A density-of-states mass is that of one band with both spins which would hold as many carriers.", "Real 4f levels, which are left out, can lie within the gap, and then take the place of a band edge.", "The moments are held in their order, which a real crystal may have lost at 300 K. Another order, even of nearly the same energy, can halve or double a heavy mass.", "Values are capped at 50 mₑ. A heavier mass is only rough, and the interpolation's noise can make it far too light.", "These masses can depend strongly on the U, and with the same U two codes differed by a quarter in one of our tests. Real carriers in such a crystal may hop as small polarons, which are left out.", "Coordinates of k are in the reciprocal axes of the conventional cell.", "The remaining notes are on the crystal's structure and ground state.", "Dy is calculated as trivalent, with its 4f electrons held in the core, so their moment and levels are left out. Its PAW file is pslibrary's, regenerated with an added f projector that was set by agreement with VASP.", "In our tests on five chlorides and bromides, the gap in r²SCAN with a U was up to 1.5 eV too narrow.", "r²SCAN+U+rVV10 can choose the wrong magnetic order, or give one to a crystal that really has none."], "caution": "Some of these results are doubtful; see the notes after them.", "values": {"electron_mass_mₑ": 7.7, "electron_masses_by_direction_mₑ": {"in the ab plane": 6.5, "along c": 12}, "electron_density_of_states_mass_mₑ": 5.2, "effective_density_of_conduction_states_at_300_K_per_cm3": 3e+20, "conduction_bottom_at": "near k = (0.33, 0.33, 0.38)", "distance_to_the_next_conduction_band_of_its_spin_eV": 0.0, "distance_to_the_conduction_bottom_of_the_other_spin_eV": 0.13, "hole_mass_mₑ": 31, "hole_masses_by_direction_mₑ": {"in the ab plane": 26, "along c": "over 50"}, "hole_density_of_states_mass_mₑ": 13, "effective_density_of_valence_states_at_300_K_per_cm3": 1.2e+21, "valence_top_at": "M", "distance_to_the_next_valence_band_of_its_spin_eV": 0.0, "distance_to_the_valence_top_of_the_other_spin_eV": 1.62}, "structure": {"cell": {"a": 6.945, "c": 8.193}, "sites": [["Cs", "1a", 0, 0, 0], ["Dy", "1d", "1/3", "2/3", 0.5], ["V", "1f", "2/3", "1/3", 0.5], ["Br", "6l", 0.3681, 0.0141, 0.3086]], "relaxed_in": "r²SCAN+U+rVV10 (U = 1 eV on V)", "starting_structure": "a calculated one from the Alexandria database"}, "ground_state": {"method": "r²SCAN+U+rVV10", "program": "our DFT code", "energy_above_hull_meV_per_atom": 53, "magnetic_order_without_4f_moments": "ferromagnetic", "kind_of_order_is_decided_in_this_method": false}, "notes_on_the_results": {"notes": ["Holes, whose edge lies at M: 25.6 mₑ in the ab plane and 52 along c, with a harmonic mean of 30.9. Their density-of-states mass, that of one band with both spins which would hold as many carriers as all their valleys do, is 13.3 mₑ. At the edge's own wavevector, the next band of its spin lies 0.08 eV lower. Among the states within 0.1 eV of the edge, that vertical distance falls to zero. The other spin's edge lies about 1.62 eV lower.", "HSE06 puts the conduction bottom in the other spin, so the electrons' masses may differ from these.", "The remaining notes are on the crystal's structure and ground state.", "The magnetic order is undecided, since the lowest states are too close to rank with confidence."], "on_the_method": {"known_error": "We have no test on magnets or on bands as narrow as its electrons' and holes', whose masses depend strongly on the functional and the U, and whose real carriers often hop as small polarons."}}, "run_times": {"this_property": ["Our DFT code, r²SCAN+U+rVV10 single point with band energies, 5 runs (9 atoms, 150 k-points, spin-polarised): from 8 s (bands at 1 k-point) to 3.0 min (bands at 320 k-points) on 16 vCPUs, summing to 4.5 min.", "BoltzTraP2, band interpolation and Boltzmann transport (9 atoms, 10 bands, 125 irreducible k-points): 4 s on 4 vCPUs (AMD EPYC).", "Together these used 72 vCPU-minutes."]}}